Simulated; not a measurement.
{"formula": "YZrAs", "space_group": "I4/mmm", "property": "relaxed structure and formation energy", "method": {"name": "r²SCAN", "program": "dft", "known_error": "On compounds other than oxides and halides in our tests, it missed measured formation enthalpies by 0.06 eV per atom and volumes by 1.6% on average. Its competing phases and elements may have used any of our builds. Put on one zero, their energies agreed within 0.13 meV per atom in nine of ten, but about one magnetic run in fifty ended in another state."}, "notes": ["A learned potential took the relaxation's first steps, and DFT finished it. No distortion of lower symmetry was looked for, except any that an order of spins or orbitals brings, so the crystal may be unstable against one.", "The hull is built from a list of measured and predicted phases of these elements, in the same method. Most of those were relaxed by a learned potential and then loosely by DFT, which in a few left the potential's cell as it was.", "In our tests the cohesive energies of 22 transition metals missed by 0.4 eV per atom on average, and a compound carries its elements' errors in proportion.", "The states at the Fermi level are averaged over about 0.1 eV.", "The formation energy is relative to hcp Y (ferromagnetic in r²SCAN, unlike the real metal; the moments lower that metal by about 40 meV per Y atom), ω-Zr (lower in r²SCAN than its usual form) and black As (not its usual form).", "Our list of phases has no other structure of this formula, so none was compared."], "caution": "Some of these results are doubtful; see the notes after them.", "values": {"formation_energy_eV_per_atom": -1.134, "energy_above_hull_meV_per_atom": 76, "cohesive_energy_eV_per_atom": 5.36, "band_gap_eV": 0.0, "states_at_fermi_level_per_eV_per_atom": 0.8, "unenhanced_sommerfeld_coefficient_mJ_per_K2_per_mol_of_atoms": 1.88, "density_g_per_cm3": 6.36, "volume_Å3_per_atom": 22.18, "magnetic_order": "ferromagnetic", "kind_of_order_is_decided_in_this_method": false, "net_moment_μB_per_formula_unit": 0.38, "dimensions_of_bonding": 3, "is_polar": false, "nearest_neighbours_Å": {"Zr–Zr": 2.89, "Zr–As": 2.92, "Y–As": 2.98}, "neighbours": {"Y": "5 As (4 at 2.98 and 1 at 3.05 Å), 4 Zr at 3.50 Å and 4 Y at 3.69 Å", "Zr": "4 Zr at 2.89 Å, 4 As at 2.92 Å and 4 Y at 3.50 Å", "As": "4 Zr at 2.92 Å and 5 Y (4 at 2.98 and 1 at 3.05 Å)"}, "lowest_mixture_of_other_formulas": [{"formula": "YAs", "space_group": "Fm-3m", "share_of_atoms": 0.667, "formation_energy_eV_per_atom": -1.816, "structure_is_from": "the Materials Project"}, {"formula": "Zr", "share_of_atoms": 0.333}], "energy_above_that_mixture_meV_per_atom": 76}, "structure": {"cell": {"a": 4.081, "c": 15.982}, "sites": [["Y", "4e", 0, 0, 0.1782], ["Zr", "4c", 0, 0.5, 0], ["As", "4e", 0, 0, 0.3689]], "relaxed_in": "r²SCAN", "before_relaxation": {"source": "a calculated one, made by putting other elements into a structure from the Materials Project or the Crystallography Open Database and relaxing it with the learned potential PET-OMat", "space_group": "I4/mmm", "cell": {"a": 4.098, "c": 15.941}, "sites": [["Y", "4e", 0, 0, 0.1783], ["Zr", "4c", 0, 0.5, 0], ["As", "4e", 0, 0, 0.3678]]}}, "notes_on_the_results": {"notes": ["Through its 5 As, Y shares edges with 8 Y and 4 Zr, and corners with 4 Y (Y–As–Y 151°) and 12 Zr. Through its 4 As, Zr shares edges with 4 Y and 6 Zr, and corners with 12 Y.", "The relaxed crystal is itself among the listed phases, one built by analogy with a form of YZrSb.", "The magnetic order is undecided, since the lowest states are too close to rank with confidence. DFT often gives a metal weak moments that the real one lacks, so this one's may not be real."]}, "run_times": {"relaxation_and_ground_state": ["r²SCAN single point, 11 runs: from 4 s (6 atoms, 243 k-points, light settings) to 84 s (6 atoms, 800 k-points, spin-polarised) on 4 vCPUs, summing to 3.4 min.", "r²SCAN single point (12 atoms, 144 k-points, spin-polarised, light settings): 25 s on 16 vCPUs (AMD EPYC).", "r²SCAN relaxation (6 atoms, 400 k-points, spin-polarised, 6 steps): 11 s on 16 vCPUs (AMD EPYC).", "r²SCAN relaxation (6 atoms, 400 k-points, 4 steps): 12 s on 4 vCPUs (AMD EPYC).", "r²SCAN single point with band energies (6 atoms, 800 k-points, bands at 172 k-points, spin-polarised): 37 s on 16 vCPUs (AMD EPYC).", "Together these used 34 vCPU-minutes."]}}